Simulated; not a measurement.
{"formula": "Na2CoGeO4", "space_group": "Pc", "property": "refractive index and optical absorption", "method": {"name": "r²SCAN+U by independent particles, moved to HSE06's gap, without excitons, local fields, phonons or spin–orbit coupling", "program": "dft", "known_error": "We have no test on magnets, and in our tests on 54 other crystals with direct gaps over 1.2 eV, it missed the refractive index measured below the gap by 3% on average."}, "notes": ["In a magnet one shift for all transitions is crude, and those within an ion's own shell, which colour many such crystals, are missing.", "The onsets share the error of HSE06's gap. In our tests on 44 magnetic insulators of 3d metals, HSE06 missed the measured gap, mostly an edge of absorption, by 0.7 eV on average, and was usually too wide.", "The remaining notes are on the crystal's structure and ground state.", "In our tests on oxides, the gap in r²SCAN with a U missed measured ones by 0.5 eV on average, and was about as often too wide as too narrow.", "r²SCAN+U can choose the wrong magnetic order, or give one to a crystal that really has none."], "caution": "The crystal's structure or ground state is in some doubt; see the notes after the results.", "values": {"refractive_index_at_long_wavelengths": 1.69, "electronic_permittivity": 2.85, "refractive_index_at_589_nm": 1.72, "refractive_index_at_589_nm_by_polarisation": {"at 62° from c": 1.71, "at 25° from a": 1.72, "along b": 1.72}, "birefringence_at_long_wavelengths": 0.01, "birefringence_at_589_nm": 0.012, "abbe_number": 32, "onset_of_direct_absorption_at_1_per_μm_eV": 4.01, "onset_above_band_gap_eV": 0.8, "onset_of_direct_absorption_at_10_per_μm_eV": 4.94, "direct_absorption_at_589_nm_per_μm": 0, "efficiency_of_an_ideal_solar_cell_0.5_μm_thick_by_direct_absorption_percent": 0.1}, "structure": {"cell": {"a": 5.318, "b": 5.614, "c": 8.913, "beta": 126.6}, "sites": [["Na", "2a", 0, 0.1773, 0], ["Na", "2a", 0.2577, 0.3216, 0.7552], ["Co", "2a", 0.7618, 0.3154, 0.2482], ["Ge", "2a", 0.5208, 0.1834, 0.5024], ["O", "2a", 0.1774, 0.2947, 0.2971], ["O", "2a", 0.4613, 0.1194, 0.0269], ["O", "2a", 0.6357, 0.3431, 0.7049], ["O", "2a", 0.825, 0.2059, 0.4776]], "relaxed_in": "r²SCAN+U (U = 2.3 eV on Co)", "starting_structure": "a measured one from the Crystallography Open Database"}, "ground_state": {"method": "r²SCAN+U", "program": "dft", "energy_above_hull_meV_per_atom": 0, "magnetic_order": "ferromagnetic", "kind_of_order_is_decided_in_this_method": false}, "notes_on_the_results": {"notes": ["Every transition is moved up by 0.86 eV, which makes the least direct gap 3.43 eV, as in HSE06. The band gap in HSE06 is 3.21 eV, and without a phonon or the flip of a spin nothing is absorbed between the two.", "The transition across r²SCAN+U's least direct gap, at Γ, is forbidden or nearly so: its Kane energy 2|p|²/m is under 0.01 eV. The first transition at that point whose mean Kane energy is 1 eV or more lies 0.56 eV higher.", "Direct absorption that is under 1 per μm, but can still matter in a thick piece, begins at the least direct gap of 3.43 eV.", "The polarisations' onsets lie close together: their spread, from where one reaches 1 per μm to where all do, is 0.04 eV.", "Up to 10 eV, the mean ε₂, smoothed, has peaks of 0.91 at 5.1 eV, 2.2 at 7.0 eV and 2.2 at 8.2 eV.", "The remaining notes are on the crystal's structure and ground state.", "The magnetic order is undecided, since the lowest states are too close to rank with confidence.", "The gap depends on the order: in r²SCAN+U and on the same k-points, another state, with opposed spins and no net moment, has a gap that is 0.16 eV wider."]}, "run_times": {"this_property": ["HSE06 single point with band energies (16 atoms, 36 k-points, bands at 7 k-points, spin-polarised): 80 s on 16 vCPUs (AMD EPYC).", "r²SCAN+U single point with independent-particle optics, 2 runs (16 atoms, 192 k-points, spin-polarised): 84 s (1 k-point for the optics, 36 empty bands) and 10 min (57 empty bands) on 16 vCPUs (AMD EPYC).", "Together these used 3.5 vCPU-hours."]}}